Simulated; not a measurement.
{"formula": "La2B2C3", "space_group": "C2/m", "property": "electric field gradients and quadrupole couplings", "method": {"name": "r²SCAN", "program": "dft", "known_error": "In our tests on 74 crystals, 83 quadrupole couplings of various elements lay typically 10% from the measured ones, and within 25% four times in five, though small ones can be far off."}, "notes": ["The gradients are for atoms at rest. Vzz is the tensor's principal value of largest size. A coupling is the size of eQVzz/h, for the isotope's tabulated quadrupole moment Q (Stone, IAEA, INDC(NDS)-0833, 2021). A site's number counts its element's sites in the structure's order."], "caution": "The crystal's structure or ground state is in some doubt; see the notes after the results.", "structure": {"cell": {"a": 14.184, "b": 3.921, "c": 4.116, "beta": 94.01}, "sites": [["La", "4i", 0.352, 0, 0.7412], ["B", "4i", 0.0791, 0, 0.8067], ["C", "2a", 0, 0, 0], ["C", "4i", 0.1727, 0, 0.7084]], "relaxed_in": "r²SCAN", "starting_structure": "a calculated one from the Alexandria database"}, "values": {"sites": {"La": {"Vzz_1e21_V_per_m2": 7.29, "asymmetry": 0.23, "isotope": "139La", "quadrupole_coupling_size_MHz": 36.3, "highest_NQR_line_MHz": 7.74}, "B": {"Vzz_1e21_V_per_m2": -3.12, "asymmetry": 0.07, "Vzz_axis": "towards a neighbouring C", "isotope": "11B", "quadrupole_coupling_size_MHz": 3.06, "highest_NQR_line_MHz": 1.53}, "C1": {"Vzz_1e21_V_per_m2": -2.29, "asymmetry": 0.19}, "C2": {"Vzz_1e21_V_per_m2": -2.88, "asymmetry": 0.05}}}, "ground_state": {"method": "r²SCAN", "program": "dft", "energy_above_hull_meV_per_atom": 59, "magnetic_order": "none"}, "notes_on_the_results": {"notes": ["By Löwdin's projections, B's p orbital along the axis of Vzz holds 0.93 electrons, and the two across it 0.72 each on average. These counts move charge from anions to cations, so they compare only between sites with like neighbours, and to about 0.03 electron. In our tests such counts followed large changes of a gradient, but not always those of about 10%.", "The remaining notes are on the crystal's structure and ground state.", "In r²SCAN, a gap as narrow as this crystal's is often half the real one, or less."]}, "run_times": {"this_property": ["r²SCAN single point with electric field gradients, 2 runs (7 atoms): 12 s (1,728 k-points) and 17 s (3,600 k-points) on 16 vCPUs.", "r²SCAN single point (7 atoms, 800 k-points): 8 s on 16 vCPUs (Intel Xeon).", "Together these used 9.9 vCPU-minutes."]}}